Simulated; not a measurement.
{"material": "amorphous SiO₂/largely crystalline HfO₂ with an oxide layer of 50% Al and 50% Eu", "family": "dipole layers between amorphous silica and largely crystalline hafnia", "design": {"dopant": "Eu", "codopant": "Al", "share": 50}, "added_cations_1e14_per_cm2": {"Al": 3.63, "Eu": 3.63}, "method": "Learned potentials made this structure. NEP89 quenched the two films, and PET-MAD relaxed them, and then, with every mass set to 25 u, melted the middle of the stack at 5000 K, held it at 3200 K for 4.5 ps, cooled it to 1400 K in 9 ps and then to 100 K, and relaxed it. r²SCAN in VASP at 420 eV (PAW, Γ point, dipole correction) then relaxed it for up to 12 steps, towards 0.12 eV/Å. Atoms tagged 0 stayed where the potentials put them, and those tagged 2 moved as one body. A threshold shift is the vacuum step of a blank, which is the same stack with a layer of HfO₂, less this stack's. The learned potential is poor for open 4f shells, so it melted Y in place of Eu, and only the DFT relaxation tells the two apart. There Eu is trivalent, with its 4f electrons held in the core, so their levels are left out of the gap. Our DFT code has no PAW file of Eu, Gd or Yb with 4f in the core, so VASP calculated these cells. The undoped ones are our DFT code's.", "check_against_measurements": "This method missed its check: for six elements, differences between mean shifts were 0.32 V off, where 0.25 was allowed and predicting no change gives 0.44. That supports a large change's direction, and not its size. The other quantities are unchecked. Measured with Al alone, in other stacks: +40 mV for each 10¹⁴/cm² (Suarez-Segovia et al., IEEE Electron Device Letters), and +0.12 V for 0.56 nm of its oxide (Zheng et al., IEEE Transactions on Electron Devices, 2022). No measured shift was compared for Eu.", "limits": "There is no silicon channel, gate metal or fixed charge, and the layer was put at the interface by hand. The potentials have no explicit long-range electrostatics. PET-MAD's energies favour large dipoles more than r²SCAN's do, so it probably exaggerates differences between layers. The slab's free faces can set its gap. The melt's height is fixed by an assumed volume for each oxide, which the added thickness mostly repeats.", "note": "This is one small glass. Its step scatters from glass to glass by 0.6 to 1.2 V, depending on the layer, so only the mean of many is a prediction. A state's shares are of its weight inside VASP's PAW spheres, and another division would give other shares.", "zero_of_the_shifts": "The blank only adds HfO₂ to HfO₂, which should shift nothing, yet its vacuum step lies 0.26 ± 0.05 V from that of the stack with no layer, for an unknown cause. So the zero of these shifts is unsure by about that much, and those from the blank were mostly more negative than the measured ones. This layer's mean shift is negative from the blank and positive from the stack with no layer, so the calculation doesn't show which way it moves a threshold.", "threshold_shift_of_all_cells_V": {"mean": -0.202, "standard_error": 0.072, "cells": 128, "mean_from_the_stack_with_no_layer": 0.062}, "r2SCAN": {"vacuum_step_hafnia_less_silica_eV": -1.507, "slab_gap_eV": 3.963, "highest_filled_state_shares": {"O": 0.89, "Si": 0.0, "Hf": 0.04, "Eu": 0.06, "Al": 0.0}, "lowest_empty_state_shares": {"O": 0.15, "Si": 0.0, "Hf": 0.84, "Eu": 0.01, "Al": 0.0}, "threshold_shift_V": -0.399, "largest_force_left_eV_per_angstrom": 0.201, "dopants": {"Al": {"effective_coordination_number": 4.11, "oxygen_bond_angstrom": 1.784, "share_of_its_oxygens_on_Si": 0.53, "share_of_its_oxygens_on_Hf": 0.53}, "Eu": {"effective_coordination_number": 4.91, "oxygen_bond_angstrom": 2.295, "share_of_its_oxygens_on_Si": 0.53, "share_of_its_oxygens_on_Hf": 0.53}}, "Si_O_Si_bridges": 40, "oxygens_on_one_Si": 16, "O_O_bonds": 0}, "structure_from_the_learned_potentials": {"cell_angstrom": [10.5, 10.5, 29.0], "elements": "O O O O O Si O Si O O O O Si O Si O Si O Si O O O O Si O Si Si Si O Si O O O Si O Si Si O Si Si O O Si O O Si O Si O O O O O O O Si Si O O O O Si O O O O O O Si O O Si O Hf O O O O Hf Hf O O Hf O O Hf O O Hf O Hf O O O O O Hf O Hf O O O O O O O Hf O O O Hf Hf Hf O O Hf O Hf Hf O O O Hf Hf Hf O O O O O O Hf Hf Hf O O Hf O O O O O O Hf Eu Al O Al O O O Eu Al O O O O Eu O O Eu Al O O", "tags": "00010111010101100110000000010110111000000010110111001100010111111011110112222121121122112121222212112222122121122112121222111122211211121111121211111111111111111111", "positions_angstrom": [[1.98, 3.914, 8.028], [7.871, 2.614, 8.146], [5.545, 5.747, 6.65], [4.911, 7.905, 10.314], [4.013, 0.08, 6.07], [8.442, 9.932, 10.971], [3.428, 5.109, 10.576], [4.904, 2.976, 14.214], [9.98, 6.447, 5.268], [4.029, 7.218, 14.79], [4.756, 4.007, 8.418], [3.378, 0.916, 12.356], [0.583, 4.335, 8.758], [7.058, 9.456, 10.196], [3.462, 8.258, 10.919], [0.914, 9.46, 9.008], [7.845, 2.907, 6.531], [3.577, 2.06, 14.609], [2.019, 0.016, 9.568], [8.814, 4.104, 6.01], [8.344, 1.584, 5.696], [6.611, 7.559, 8.327], [1.002, 4.284, 5.614], [5.262, 9.753, 6.686], [1.362, 9.98, 6.494], [8.335, 0.04, 6.218], [10.143, 5.045, 6.109], [2.844, 0.784, 13.884], [5.351, 8.254, 6.063], [4.854, 5.851, 15.113], [9.474, 8.729, 11.274], [2.798, 0.661, 8.322], [5.656, 2.599, 12.855], [8.88, 4.685, 14.075], [1.408, 10.192, 16.493], [9.176, 7.733, 5.907], [5.084, 4.227, 6.848], [10.095, 8.07, 7.204], [2.203, 3.553, 6.44], [0.196, 9.522, 7.559], [6.27, 3.27, 6.28], [4.989, 9.603, 8.273], [2.687, 2.024, 11.411], [9.394, 0.018, 7.473], [9.031, 0.707, 10.051], [4.503, 4.012, 10.012], [2.123, 1.965, 6.135], [2.024, 5.769, 10.938], [9.256, 6.27, 14.04], [5.893, 4.295, 10.701], [6.756, 10.362, 6.557], [8.835, 9.25, 5.289], [2.196, 7.32, 10.5], [1.564, 8.077, 14.415], [10.26, 2.956, 8.931], [2.582, 0.539, 6.722], [6.294, 7.138, 6.78], [3.104, 9.711, 10.4], [7.734, 7.048, 6.099], [1.882, 3.118, 12.294], [8.279, 2.891, 10.9], [3.149, 8.344, 14.077], [3.468, 8.201, 12.514], [1.483, 5.833, 12.492], [1.499, 1.203, 10.572], [10.331, 5.324, 7.711], [3.775, 2.599, 10.387], [0.794, 5.097, 10.141], [8.821, 2.288, 9.485], [8.995, 7.464, 20.072], [3.7, 4.014, 6.032], [5.924, 8.678, 9.301], [9.71, 6.92, 17.054], [1.931, 7.416, 22.204], [5.428, 0.733, 23.732], [0.18, 1.047, 21.905], [5.428, 3.54, 23.669], [1.163, 4.741, 18.543], [8.932, 2.166, 22.199], [2.34, 0.891, 17.705], [6.761, 9.435, 15.128], [1.928, 0.734, 23.727], [3.786, 3.322, 19.554], [6.789, 6.282, 18.504], [5.432, 8.794, 23.678], [5.432, 7.417, 22.208], [8.639, 4.195, 15.603], [4.483, 8.059, 17.826], [3.682, 10.082, 23.303], [0.205, 8.768, 18.377], [0.182, 10.084, 23.301], [4.138, 0.33, 17.284], [3.68, 1.048, 21.912], [8.931, 5.981, 23.729], [5.426, 5.98, 23.731], [7.185, 8.825, 21.726], [0.096, 6.623, 18.818], [0.18, 6.3, 21.909], [0.047, 10.123, 19.711], [5.346, 7.61, 20.162], [1.929, 5.98, 23.725], [3.68, 6.3, 21.909], [1.927, 3.541, 23.664], [7.18, 6.301, 21.916], [1.981, 2.562, 20.165], [3.674, 3.57, 21.714], [0.178, 4.83, 23.294], [2.011, 7.462, 20.007], [0.18, 8.821, 21.723], [5.943, 10.046, 19.199], [0.123, 3.246, 19.577], [3.677, 4.83, 23.295], [5.429, 2.166, 22.202], [8.824, 2.342, 20.145], [3.461, 9.882, 14.501], [7.182, 10.083, 23.307], [4.327, 5.117, 19.177], [1.929, 2.165, 22.196], [5.795, 9.766, 16.95], [1.934, 8.792, 23.673], [8.929, 3.542, 23.668], [0.176, 3.571, 21.711], [2.373, 4.956, 16.915], [0.606, 8.408, 16.29], [7.649, 2.54, 16.143], [7.335, 8.564, 17.533], [7.179, 3.574, 21.716], [7.181, 1.051, 21.918], [8.932, 8.793, 23.681], [9.464, 4.952, 19.476], [1.727, 6.883, 17.142], [7.179, 4.831, 23.3], [7.196, 1.193, 19.191], [3.564, 8.643, 19.575], [9.463, 8.887, 14.802], [8.935, 0.734, 23.728], [7.217, 8.323, 19.48], [0.3, 1.352, 18.639], [5.505, 2.34, 19.995], [2.326, 10.26, 19.409], [1.742, 4.565, 15.163], [3.689, 8.824, 21.722], [7.452, 3.047, 18.097], [8.932, 7.42, 22.209], [10.002, 1.697, 12.919], [8.171, 10.152, 14.356], [8.669, 1.316, 14.77], [6.85, 3.488, 11.868], [8.555, 10.188, 19.66], [4.358, 5.527, 16.674], [4.41, 4.568, 14.205], [10.413, 7.685, 12.921], [1.391, 4.332, 13.479], [10.182, 3.816, 13.511], [7.682, 4.344, 13.104], [1.224, 0.84, 13.83], [7.144, 0.769, 17.213], [7.968, 7.335, 15.816], [5.885, 2.808, 15.487], [6.393, 6.136, 15.171], [7.397, 4.549, 19.629], [5.074, 6.38, 18.168], [8.292, 0.045, 12.538], [2.944, 2.944, 17.71]]}, "structure_after_r2SCAN": {"cell_angstrom": [10.5, 10.5, 29.0], "elements": "O O O O O Si O Si O O O O Si O Si O Si O Si O O O O Si O Si Si Si O Si O O O Si O Si Si O Si Si O O Si O O Si O Si O O O O O O O Si Si O O O O Si O O O O O O Si O O Si O Hf O O O O Hf Hf O O Hf O O Hf O O Hf O Hf O O O O O Hf O Hf O O O O O O O Hf O O O Hf Hf Hf O O Hf O Hf Hf O O O Hf Hf Hf O O O O O O Hf Hf Hf O O Hf O O O O O O Hf Eu Al O Al O O O Eu Al O O O O Eu O O Eu Al O O", "tags": "00010111010101100110000000010110111000000010110111001100010111111011110112222121121122112121222212112222122121122112121222111122211211121111121211111111111111111111", "positions_angstrom": [[1.98, 3.914, 8.028], [7.871, 2.614, 8.146], [5.545, 5.747, 6.65], [4.978, 7.924, 10.294], [4.013, 0.08, 6.07], [8.512, 9.954, 10.873], [3.493, 5.103, 10.546], [5.021, 2.962, 14.269], [9.98, 6.447, 5.268], [4.102, 7.127, 14.665], [4.756, 4.007, 8.418], [3.571, 0.938, 12.337], [0.583, 4.335, 8.758], [7.095, 9.526, 10.13], [3.513, 8.256, 10.84], [0.914, 9.46, 9.008], [7.845, 2.907, 6.531], [3.71, 1.988, 14.664], [2.021, 0.022, 9.569], [8.814, 4.104, 6.01], [8.344, 1.584, 5.696], [6.611, 7.559, 8.327], [1.002, 4.284, 5.614], [5.262, 9.753, 6.686], [1.362, 9.98, 6.494], [8.335, 0.04, 6.218], [10.143, 5.045, 6.109], [3.0, 0.727, 13.849], [5.351, 8.254, 6.063], [5.153, 5.935, 15.009], [9.536, 8.734, 11.072], [2.798, 0.661, 8.322], [5.704, 2.617, 12.867], [9.03, 4.78, 13.91], [1.843, 10.483, 16.295], [9.176, 7.733, 5.907], [5.084, 4.227, 6.848], [10.095, 8.07, 7.204], [2.203, 3.553, 6.44], [0.196, 9.522, 7.559], [6.27, 3.27, 6.28], [4.989, 9.603, 8.273], [2.806, 2.016, 11.425], [9.394, 0.018, 7.473], [9.104, 0.733, 9.98], [4.562, 4.001, 10.006], [2.123, 1.965, 6.135], [2.098, 5.782, 10.872], [9.379, 6.356, 13.77], [5.95, 4.274, 10.702], [6.756, 10.362, 6.557], [8.835, 9.25, 5.289], [2.271, 7.312, 10.363], [1.733, 8.185, 14.327], [10.26, 2.956, 8.931], [2.582, 0.539, 6.722], [6.294, 7.138, 6.78], [3.11, 9.717, 10.392], [7.734, 7.048, 6.099], [2.024, 3.125, 12.316], [8.311, 2.878, 10.878], [3.32, 8.334, 13.99], [3.514, 8.161, 12.421], [1.62, 5.884, 12.432], [1.557, 1.211, 10.622], [10.331, 5.324, 7.711], [3.84, 2.583, 10.351], [0.836, 5.086, 10.141], [8.831, 2.295, 9.456], [9.529, 7.705, 19.774], [3.7, 4.014, 6.032], [5.966, 8.71, 9.281], [10.218, 7.155, 16.922], [2.524, 7.719, 21.847], [6.021, 1.036, 23.375], [0.773, 1.349, 21.548], [6.02, 3.843, 23.313], [1.927, 5.088, 18.438], [9.524, 2.469, 21.842], [2.74, 1.241, 17.475], [6.871, 9.748, 14.892], [2.521, 1.036, 23.37], [4.394, 3.603, 19.232], [7.384, 6.589, 17.914], [6.025, 9.096, 23.321], [6.024, 7.72, 21.851], [8.81, 4.479, 15.497], [5.021, 8.317, 17.529], [4.274, 10.385, 22.946], [0.675, 9.061, 18.182], [0.775, 10.387, 22.944], [4.463, 0.293, 17.538], [4.273, 1.35, 21.555], [9.524, 6.284, 23.372], [6.018, 6.282, 23.374], [7.777, 9.128, 21.37], [0.765, 6.942, 18.628], [0.773, 6.602, 21.553], [0.592, 10.456, 19.472], [5.967, 7.799, 19.759], [2.522, 6.283, 23.368], [4.273, 6.603, 21.552], [2.52, 3.843, 23.307], [7.772, 6.604, 21.559], [2.566, 2.827, 19.822], [4.266, 3.873, 21.357], [0.77, 5.132, 22.937], [2.668, 7.865, 19.671], [0.773, 9.123, 21.366], [6.431, 10.272, 19.086], [0.708, 3.558, 19.262], [4.269, 5.133, 22.939], [6.022, 2.469, 21.846], [9.432, 2.611, 19.822], [3.721, 9.849, 14.405], [7.774, 10.386, 22.951], [5.333, 5.26, 19.085], [2.522, 2.468, 21.839], [6.203, 9.981, 16.736], [2.526, 9.094, 23.316], [9.522, 3.845, 23.311], [0.768, 3.874, 21.354], [2.792, 5.289, 16.643], [0.886, 8.726, 16.129], [7.928, 2.692, 15.918], [7.842, 8.952, 17.231], [7.771, 3.877, 21.36], [7.773, 1.354, 21.561], [9.525, 9.095, 23.324], [10.093, 5.223, 19.076], [2.151, 7.19, 16.903], [7.771, 5.134, 22.944], [7.714, 1.465, 18.984], [4.214, 9.245, 19.183], [9.672, 9.03, 14.721], [9.528, 1.037, 23.372], [7.826, 8.668, 19.172], [0.82, 1.687, 18.302], [6.02, 2.524, 19.701], [2.66, 10.617, 19.253], [1.841, 4.688, 15.098], [4.282, 9.127, 21.365], [7.962, 3.245, 17.852], [9.524, 7.722, 21.852], [10.215, 1.762, 12.651], [8.389, 10.272, 14.233], [8.909, 1.458, 14.588], [6.906, 3.456, 11.858], [9.07, 10.468, 19.363], [4.801, 5.778, 16.636], [4.551, 4.557, 14.342], [10.584, 7.83, 12.773], [1.52, 4.412, 13.431], [10.322, 3.894, 13.386], [7.795, 4.246, 13.093], [1.386, 0.735, 13.656], [7.498, 1.011, 17.044], [8.309, 7.2, 15.836], [6.069, 2.798, 15.486], [6.632, 6.318, 14.762], [7.923, 4.908, 19.258], [5.626, 6.718, 18.11], [8.451, 0.07, 12.43], [3.508, 3.233, 17.415]]}, "run_times": ["melt and quench of 2 cells with the learned potential PET-MAD, 64 runs (164 atoms): 2,429 to 6,359 s each on 4 vCPUs (AMD EPYC, Intel Xeon).", "r²SCAN relaxation in VASP, 128 runs (164 atoms): 1,006 to 4,947 s each on 16 vCPUs (AMD EPYC, Intel Xeon).", "HSE06 single point in VASP, 4 runs (164 atoms): 1,212 to 1,855 s each on 16 vCPUs (AMD EPYC)."]}